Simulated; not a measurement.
{"formula": "Cr2Fe3Al3", "space_group": "Immm", "property": "magnetocrystalline anisotropy and orbital moments", "method": {"name": "r²SCAN with spin–orbit coupling, in the projected form, by second variation, summed by tetrahedra", "program": "dft", "known_error": "On 20 ferromagnetic metals in our tests, given their measured structures and orders, it had the measured easy direction for 16 and the anisotropy constant within a factor of two for 10, but another order can reverse its sign. r²SCAN has no unique form for spins that can tilt. On 60 random magnets with small cells, in the DFT code but with smearing, older PAW data and coarser k-meshes, the spin–orbit part in its multicollinear form, which we trust less, differed from the projected form's by a median of 21%, and had the other sign for 6. In the projected form, second variation came within 10% of self-consistent runs for 56 of the 58 of those that had both."}, "notes": ["The anisotropy is for 0 K, and includes the dipolar energy. We haven't tested the orbital moments against measurements.", "The remaining notes are on the crystal's structure and ground state.", "r²SCAN puts the magnetic metals Cr, Fe and Co too low in energy beside many of their compounds, so one that has been made can seem unstable, most of all where that element is among its competing phases.", "r²SCAN can give a metal moments that are too large, or that the real one lacks, and can choose the wrong order."], "structure": {"cell": {"a": 2.882, "b": 4.065, "c": 16.775}, "sites": [["Cr", "4i", 0, 0, 0.2544], ["Fe", "2a", 0, 0, 0], ["Fe", "4j", 0.5, 0, 0.373], ["Al", "2c", 0.5, 0.5, 0], ["Al", "4j", 0.5, 0, 0.1217]], "relaxed_in": "r²SCAN", "starting_structure": "a calculated one from the Alexandria database"}, "values": {"anisotropy_constant_MJ_per_m3": 1.24, "anisotropy_energy_meV_per_magnetic_atom": 0.15, "easy_axis": "a", "hard_axis": "b", "direction_is_clear_of_the_k_point_error": true, "orbital_moments_μB": {"spins along a": {"Cr": -0.005, "Fe1": 0.061, "Fe2": 0.065, "Al2": 0.0}, "spins along c": {"Cr": -0.006, "Fe1": 0.051, "Fe2": 0.042, "Al2": -0.002}}}, "ground_state": {"method": "r²SCAN", "program": "dft", "energy_above_hull_meV_per_atom": 144, "magnetic_order": "antiferromagnetic"}, "notes_on_the_results": {"notes": ["In the calculated order, spins are opposed in all of the Cr–Fe2 pairs at 2.46 Å and in all of the Cr–Cr pairs at 2.50 Å. An element's sites are numbered as they come in the structure. The real crystal's pattern can be another.", "Spin–orbit coupling is added to the collinear state by second variation. In r²SCAN the spin moments within atomic spheres are Cr ±2.25, Fe1 ±1.97, Fe2 ±1.60 μB. The magnetic atoms are taken to be those of Cr, Fe1 and Fe2.", "The easiest direction is a. Spins along c cost 0.153 meV per magnetic atom more, and along b, the hardest, 0.194. The barrier between the first two is K = 1.24 MJ/m³, to within about 0.05 from the k-points and how they are summed.", "In meV per magnetic atom, the energy along c less that along a is made of +0.138 from spin–orbit coupling in second variation with smearing, +0.000 from removing the smearing and +0.015 from the dipolar fields between the atoms (without a sample's shape). Half the change in each element's spin–orbit energy is Cr +0.016, Fe +0.119, Al +0.001. That splits what two elements cause together equally between them, and would add up to the first part if second order were exact.", "Orbital moments are means over a site's atoms, projected on orthogonalised (Löwdin) atomic orbitals, in second variation, and positive where parallel to the atom's spin.", "The dipolar part is summed over the spin density of the run without spin–orbit coupling. It leaves out each atom's field on itself, taking an atom to be all the points that lie nearest to it. With touching spheres as the atoms, it would be +0.014 meV per magnetic atom, in place of +0.015.", "In its projected form, r²SCAN sees the spin density only along the direction that is being tested, so a tilt of the spins away from that direction has no exchange field.", "The finest k-mesh has 2,080 points. The directions' energies are summed on it by tetrahedra, which have no smearing but converge more slowly with the k-mesh. The density, the spin and orbital moments and the elements' shares have a Gaussian smearing of 0.1 eV. The PAW data and the cutoff, of 561 eV, are the defaults of the DFT code."]}, "run_times": {"this_property": ["r²SCAN single point (16 atoms, 260 k-points, spin-polarised): 29 s on 8 vCPUs (Intel Xeon).", "NumPy and SciPy, dipolar sum over the spin density: 5 s on 8 vCPUs (Intel Xeon).", "r²SCAN single point with force-theorem magnetic anisotropy, continued from the converged state (16 atoms, 260 k-points, 2,080-point k-mesh for the non-self-consistent bands, spin-polarised): 7.2 min on 8 vCPUs (Intel Xeon).", "Together these used 62 vCPU-minutes."]}}